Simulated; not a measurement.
{"formula": "BiAsO4", "space_group": "Cmcm", "property": "refractive index and optical absorption", "method": {"name": "r²SCAN with spin–orbit coupling, by independent particles, with the shift that would give HSE06's gap without the coupling, and without excitons, local fields or phonons", "program": "dft", "known_error": "In our tests it missed 15 measured gaps of compounds of Tl, Pb or Bi by 0.4 eV on average, mostly too low, and eight refractive indices were 4% too high."}, "notes": ["Each transition is smeared by 0.1 eV, which limits how well an onset is placed.", "The remaining notes are on the crystal's structure and ground state.", "With spin–orbit coupling a gap in r²SCAN is usually too narrow, so it needn't be nearer the real one than the gap without."], "structure": {"cell": {"a": 7.18, "b": 6.684, "c": 7.36}, "sites": [["Bi", "4c", 0, 0.115, 0.25], ["As", "4c", 0, 0.6516, 0.25], ["O", "8f", 0, 0.1791, 0.5762], ["O", "8g", 0.1874, 0.502, 0.25]], "relaxed_in": "r²SCAN", "starting_structure": "a calculated one from the Alexandria database"}, "values": {"refractive_index_at_long_wavelengths": 2.06, "electronic_permittivity": 4.24, "refractive_index_at_589_nm": 2.13, "refractive_index_at_589_nm_by_polarisation": {"along a": 2.16, "along b": 2.13, "along c": 2.09}, "birefringence_at_long_wavelengths": 0.059, "birefringence_at_589_nm": 0.07, "abbe_number": 21, "onset_of_direct_absorption_at_1_per_μm_eV": 4.35, "onset_above_band_gap_eV": 0.1, "onset_of_direct_absorption_at_10_per_μm_eV": 4.39, "direct_absorption_at_589_nm_per_μm": 0, "efficiency_of_an_ideal_solar_cell_0.5_μm_thick_by_direct_absorption_percent": 0.0}, "measured": ["Measured on BiAsO4 (tetrarooseveltite, scheelite type, I41/a): refractive index 2.2 (at 589 nm, mean index).", "Measured on BiAsO4 (β, I41/a): refractive index 2.2 (at 589 nm, only one index listed)."], "ground_state": {"method": "r²SCAN", "program": "dft", "energy_above_hull_meV_per_atom": 12, "magnetic_order": "none"}, "notes_on_the_results": {"notes": ["Every transition is moved up by 0.80 eV, which without the coupling would make the least direct gap 4.98 eV, as in HSE06. The coupling narrows r²SCAN's least direct gap by 0.63 eV, to 3.55 eV, which the shift makes 4.35 eV. It narrows r²SCAN's band gap by 0.52 eV, and the same change turns the 4.77 eV in HSE06 into 4.25 eV.", "Up to 11 eV, the mean ε₂, smoothed by 0.1 eV, has peaks of 4.3 at 5.0 eV, 6.2 at 6.4 eV and 4.2 at 8.1 eV.", "Without the coupling, by the same functional and shift, absorption would reach 1 per μm at 4.98 eV, which is 0.21 eV above its band gap of 4.77 eV; the index at 589 nm would be 2.07; the Abbe number would be 27.7; a film's efficiency would be 0.0%.", "The remaining notes are on the crystal's structure and ground state.", "The crystal lies 12 meV per atom above another structure of this formula, a measured one (COD 9011234) in space group P2_1/c.", "Without spin–orbit coupling, a wide gap in r²SCAN of an oxide of Bi is typically within about 10% of the measured edge of absorption."]}, "run_times": {"this_property": ["r²SCAN single point (12 atoms, 75 k-points): 10 s on 4 vCPUs (Intel Xeon).", "HSE06 single point with band energies (12 atoms, 32 k-points, bands at 2 k-points): 15 s on 16 vCPUs (Intel Xeon).", "r²SCAN+SOC single point with band energies (12 atoms, 75 k-points, with a search for the band edges over many further k-points): 11 s on 16 vCPUs (Intel Xeon).", "r²SCAN+SOC single point with independent-particle optics (12 atoms, 108 k-points, 6,912-point k-mesh for the optics, 184 bands): 16 min on 16 vCPUs (Intel Xeon).", "r²SCAN single point with independent-particle optics (12 atoms, 108 k-points, 6,912-point k-mesh for the optics, 92 bands): 72 s on 16 vCPUs (Intel Xeon).", "r²SCAN single point with independent-particle optics (12 atoms, 108 k-points, 92 bands, k·p interpolation between the k-points): 64 s on 4 vCPUs (Intel Xeon).", "Together these used 4.8 vCPU-hours."]}}